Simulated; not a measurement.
{"formula": "Cu2MgSiTe4", "space_group": "I-42m", "property": "Seebeck coefficient against doping and temperature", "of": {"carriers": "electrons"}, "method": {"name": "Boltzmann equation at a constant relaxation time, on HSE06's bands with spin–orbit coupling, as our own script fitted them to its levels and r²SCAN's", "program": "The DFT code and BoltzTraP2 26.3.1", "known_error": "In our tests on 16 doped crystals with gaps under 1 eV in r²SCAN, it missed 66 measured coefficients by 20 μV/K in the median, and nine in ten by under 70."}, "notes": ["BoltzTraP2 interpolated the bands from 186 k-points that symmetry leaves distinct, and misses further points near the edges by about 2 meV.", "Each mass is that of one parabolic band with as many electrons and the same conductivity or Seebeck coefficient.", "The values without an axis are for grains of all orientations side by side.", "While one sign of carrier conducts, the coefficient depends on how the relaxation time changes with energy, and not on its length. The second set of values has scattering in proportion to the density of states, which in doped crystals missed measurements by more, nearly always falling short, and sometimes had the wrong sign.", "Doping only moves the Fermi level in the static crystal's bands, which is crude at 10²¹ per cm³. Phonon drag and polarons are left out, and whether the crystal can be so doped or so heated isn't calculated.", "The remaining notes are on the crystal's structure and ground state.", "r²SCAN+rVV10 puts Cu's and Ag's filled d levels too high, so such a compound's gap is typically 0.6 to 1.1 eV too narrow, and can close.", "With spin–orbit coupling a gap in r²SCAN+rVV10 is usually too narrow, so it needn't be nearer the real one than the gap without."], "caution": "Some of these results are doubtful; see the notes after them.", "values": {"net_doping_per_cm3": [1e+18, 1e+19, 1e+20, 1e+21], "seebeck_coefficient_microvolt_per_K": {"300 K": [-423, -232, -90, -45], "600 K": [-535, -340, -170, -82], "900 K": [-617, -421, -238, -109]}, "seebeck_coefficient_with_scattering_by_density_of_states_microvolt_per_K": {"300 K": [-365, -175, -36, 11], "600 K": [-454, -258, -83, 13], "900 K": [-517, -320, -134, -6]}, "seebeck_coefficient_by_axis_microvolt_per_K": {"a": {"300 K": [-424, -233, -91, -47], "600 K": [-539, -344, -175, -87], "900 K": [-624, -427, -245, -114]}, "c": {"300 K": [-418, -228, -84, -32], "600 K": [-523, -327, -153, -61], "900 K": [-594, -398, -213, -82]}}, "conductivity_over_relaxation_time_1e18_per_ohm_m_s": {"300 K": [0.076, 0.75, 6.6, 34], "600 K": [0.064, 0.63, 5.6, 33], "900 K": [0.05, 0.49, 4.5, 30]}, "conductivity_over_relaxation_time_by_axis_1e18_per_ohm_m_s": {"a": {"300 K": [0.085, 0.85, 7.5, 43], "600 K": [0.073, 0.73, 6.5, 41], "900 K": [0.059, 0.58, 5.4, 37]}, "c": {"300 K": [0.056, 0.55, 4.7, 17], "600 K": [0.045, 0.44, 3.8, 16], "900 K": [0.032, 0.32, 2.8, 15]}}, "undoped_seebeck_coefficient_microvolt_per_K": {"900 K": 10}, "undoped_seebeck_coefficient_with_scattering_by_density_of_states_microvolt_per_K": {"900 K": -34}, "undoped_seebeck_coefficient_by_axis_microvolt_per_K": {"a": {"900 K": -82}, "c": {"900 K": 244}}, "undoped_conductivity_over_relaxation_time_1e18_per_ohm_m_s": {"900 K": 0.0013}, "undoped_conductivity_over_relaxation_time_by_axis_1e18_per_ohm_m_s": {"a": {"900 K": 0.0015}, "c": {"900 K": 0.0011}}, "undoped_carriers_of_each_sign_per_cm3": {"900 K": 1.3e+16}, "fermi_level_above_the_conduction_band_bottom_eV": {"300 K": [-0.06, 0.0, 0.12, 0.32], "600 K": [-0.19, -0.07, 0.08, 0.3], "900 K": [-0.35, -0.17, 0.02, 0.27]}, "conductivity_mass_in_electron_masses": {"300 K": [0.37, 0.38, 0.43, 0.83], "600 K": [0.44, 0.45, 0.5, 0.87], "900 K": [0.57, 0.57, 0.62, 0.95]}, "seebeck_mass_in_electron_masses": {"300 K": [0.58, 0.58, 0.68, 1.5], "600 K": [0.69, 0.7, 0.79, 1.4], "900 K": [0.87, 0.88, 0.95, 1.3]}, "highest_power_factor_over_relaxation_time_1e10_W_per_m_K2_s": {"300 K": 6.8, "600 K": 22, "900 K": 36}, "doping_at_that_power_factor_per_cm3": {"300 K": 1e+21, "600 K": 1e+21, "900 K": 7e+20}, "seebeck_coefficient_at_that_power_factor_microvolt_per_K": {"300 K": -45, "600 K": -82, "900 K": -127}, "with_a_coefficient_of_at_least_100_microvolt_per_K": {"highest_power_factor_over_relaxation_time_1e10_W_per_m_K2_s": {"300 K": 5.3, "600 K": 20}, "doping_at_that_power_factor_per_cm3": {"300 K": 7e+19, "600 K": 5e+20}, "seebeck_coefficient_at_that_power_factor_microvolt_per_K": {"300 K": -103, "600 K": -100}}, "gap_of_these_bands_eV": 1.37}, "structure": {"cell": {"a": 6.11, "c": 11.741}, "sites": [["Cu", "4d", 0, 0.5, 0.25], ["Mg", "2a", 0, 0, 0], ["Si", "2b", 0, 0, 0.5], ["Te", "8i", 0.232, 0.232, 0.3667]], "relaxed_in": "r²SCAN+rVV10", "starting_structure": "a calculated one, made by putting other elements into a structure from the Materials Project or the Crystallography Open Database and relaxing it with the learned potential PET-OMat"}, "ground_state": {"method": "r²SCAN+rVV10", "program": "dft", "energy_above_hull_meV_per_atom": 25, "magnetic_order": "none"}, "notes_on_the_results": {"notes": ["The bands are r²SCAN's, corrected by a fit to HSE06's own levels at 37 k-points. Near the edges the fit misses a point that is left out of it by about 4 meV, on average.", "The bands have a gap of 1.37 eV, against a gap of 0.89 eV in r²SCAN with spin–orbit coupling.", "Within 0.3 eV of their bottom, the conduction bands have minima at the zone-boundary point k = (0.5, 0.5, 0) (2 valleys), at Γ (one valley, 0.08 eV higher) and at the zone-boundary point k = (0, 0, 1) (one valley, 0.22 eV higher). Here k is in the reciprocal axes of the conventional cell. Valleys with a barrier of under 15 meV between them count as one.", "The undoped values hang on the gap, and the coefficient above all on the assumption that electrons and holes have the same relaxation time. At 900 K the two sets disagree even in its sign, so the bands alone don't settle it. At 900 K they hold only for a perfect crystal, since a real one's defects can outnumber so few carriers. At 300 and 600 K the gap is too wide for the sums to give them.", "The highest power factor is sought among the dopings of 10¹⁷ to 10²¹ per cm³ that give the coefficient the carriers' own sign, and leave the Fermi level within 0.5 eV of the gap. At 300 and 600 K it is still rising at one of those limits. At 300 and 600 K its coefficient is under 100 μV/K in size, so the carriers' own conduction of heat would leave a poor thermoelectric."]}, "run_times": {"this_property": ["r²SCAN single point, 2 runs (8 atoms): 13 s (75 k-points) and 15 s (200 k-points) on 4 vCPUs (Intel Xeon).", "r²SCAN single point with band energies, 2 runs (8 atoms, 75 k-points): 6 s (bands at 14 k-points) and 10 s (bands at 49 k-points) on 4 vCPUs.", "r²SCAN+SOC single point with band energies, 4 runs (8 atoms, 75 k-points): from 11 s (bands at 11 k-points) to 44 s (bands at 27 k-points) on 16 vCPUs, summing to 1.8 min.", "r²SCAN+SOC single point with band energies, 2 runs (8 atoms, 75 k-points): 23 s (bands at 8 k-points) and 2.0 min (bands at 5 k-points) on 4 vCPUs.", "Gaussian-process model of a hybrid's correction to the bands, 3 runs: 1 to 2 s each on 4 vCPUs (AMD EPYC), summing to 5 s.", "HSE06+SOC single point with band energies, 2 runs (8 atoms, 16 k-points, light settings): 2.5 min (bands at 14 k-points) and 2.9 min (bands at 18 k-points) on 16 vCPUs (AMD EPYC).", "BoltzTraP2, band interpolation and Boltzmann transport (8 atoms, 14 bands, 186 irreducible k-points): 13 s on 4 vCPUs (AMD EPYC).", "BoltzTraP2, band interpolation and search for valleys (8 atoms, 14 bands, 186 irreducible k-points): 9 s on 4 vCPUs (AMD EPYC).", "Together these used 2.2 vCPU-hours."]}}